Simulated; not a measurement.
{"series": "Ions by the loss of H from NH₃₋ₙClₙ, in the gas", "what_changes": "the number of H ligands that Cl replaces, n", "about": "These values are gathered from the members' own records, and the series may have further members that aren't given here. A pair of members is compared in the methods that have both. The methods disagree on it if two put it in opposite orders, each by more than any stated margin, and it's otherwise too close to tell if one is within that margin. Signs are counted likewise. A percentage is null where the mean size is within the margin. Agreement between methods doesn't show that they're right.", "quantities": [{"quantity": "the threshold at 0 K of dissociative attachment, with the electron on what is lost, in eV", "methods_and_checks": ["A threshold is the least energy that an electron has to bring for the parts at rest, with no barrier or resonance calculated, and a negative one means that the step gives out energy. Single points in PySCF, in a triple-zeta basis with diffuse functions (quadruple zeta for CCSD(T)), on ωB97X-D3(BJ) structures, with a shared spin–orbit shift and, unless the value is vertical, zero-point energy. A member may never have been made. Each ion has the lowest form that any start reached. Other isomers weren't searched for, and may lie lower. Thresholds of attachment aren't checked against measurements."], "members": [{"member": "e⁻ + NH3 → NH2 + H⁻", "ωB97M-V": 3.78, "PBE0-D3(BJ)": 3.83, "r²SCAN-D4": 3.68, "B2GP-PLYP-D3(BJ)": 3.94, "CCSD(T)": 3.81}, {"member": "e⁻ + NH2Cl → NHCl + H⁻", "ωB97M-V": 3.12, "PBE0-D3(BJ)": 3.13, "r²SCAN-D4": 2.96, "B2GP-PLYP-D3(BJ)": 3.29, "CCSD(T)": 3.16}, {"member": "e⁻ + NHCl2 → NCl2 + H⁻", "ωB97M-V": 2.62, "PBE0-D3(BJ)": 2.59, "r²SCAN-D4": 2.39, "B2GP-PLYP-D3(BJ)": 2.78, "CCSD(T)": 2.65}], "agreement": {"margin": 0.05, "all methods": {"on_each_member's_sign": {"agree": 3, "disagree": 0}, "on_each_pair's_order": {"agree": 3, "disagree": 0}}, "PBE0-D3(BJ) against ωB97M-V": {"on_each_member's_sign": {"agree": 3, "disagree": 0}, "on_each_pair's_order": {"agree": 3, "disagree": 0}, "mean_difference": 0.01, "mean_absolute_difference_as_percent_of_the_mean_size": 0.9, "mean_absolute_difference_in_changes_between_members_as_percent_of_their_mean_size": 6.9}, "r²SCAN-D4 against ωB97M-V": {"on_each_member's_sign": {"agree": 3, "disagree": 0}, "on_each_pair's_order": {"agree": 3, "disagree": 0}, "mean_difference": -0.163, "mean_absolute_difference_as_percent_of_the_mean_size": 5.1, "mean_absolute_difference_in_changes_between_members_as_percent_of_their_mean_size": 11.2}, "B2GP-PLYP-D3(BJ) against ωB97M-V": {"on_each_member's_sign": {"agree": 3, "disagree": 0}, "on_each_pair's_order": {"agree": 3, "disagree": 0}, "mean_difference": 0.163, "mean_absolute_difference_as_percent_of_the_mean_size": 5.1, "mean_absolute_difference_in_changes_between_members_as_percent_of_their_mean_size": 0.9}, "CCSD(T) against ωB97M-V": {"on_each_member's_sign": {"agree": 3, "disagree": 0}, "on_each_pair's_order": {"agree": 3, "disagree": 0}, "mean_difference": 0.0333, "mean_absolute_difference_as_percent_of_the_mean_size": 1.1, "mean_absolute_difference_in_changes_between_members_as_percent_of_their_mean_size": 0.9}}}, {"quantity": "the threshold at 0 K of dissociative ionisation, in eV", "methods_and_checks": ["A threshold is the least energy that an electron has to bring for the parts at rest, with no barrier or resonance calculated, and a negative one means that the step gives out energy. Single points in PySCF, in a triple-zeta basis with diffuse functions (quadruple zeta for CCSD(T)), on ωB97X-D3(BJ) structures, with a shared spin–orbit shift and, unless the value is vertical, zero-point energy. A member may never have been made. Each ion has the lowest form that any start reached. Other isomers weren't searched for, and may lie lower. The check that follows covers only the members that are marked as within it. On 16 measured thresholds of dissociative ionisation (of halomethanes, three hydrides and three carbonyls), ωB97M-V is off by a mean of 0.25 eV (2.1%), which passes the limit of 3% that was set beforehand, as do its trends."], "members": [{"member": "e⁻ + NH3 → NH2⁺ + H + 2 e⁻", "note": "It's within the check.", "ωB97M-V": 15.65, "PBE0-D3(BJ)": 15.51, "r²SCAN-D4": 15.44, "B2GP-PLYP-D3(BJ)": 15.53, "CCSD(T)": 15.66}, {"member": "e⁻ + NH2Cl → NHCl⁺ + H + 2 e⁻", "note": "The singlet of NHCl⁺ lies too close to its triplet to be sure of its spin.", "ωB97M-V": 14.33, "PBE0-D3(BJ)": 14.11, "r²SCAN-D4": 13.99, "B2GP-PLYP-D3(BJ)": 14.22, "CCSD(T)": 14.39}, {"member": "e⁻ + NHCl2 → NCl2⁺ + H + 2 e⁻", "ωB97M-V": 13.38, "PBE0-D3(BJ)": 13.28, "r²SCAN-D4": 13.13, "B2GP-PLYP-D3(BJ)": 13.29, "CCSD(T)": 13.37}], "agreement": {"margin": 0.05, "all methods": {"on_each_member's_sign": {"agree": 3, "disagree": 0}, "on_each_pair's_order": {"agree": 3, "disagree": 0}}, "PBE0-D3(BJ) against ωB97M-V": {"on_each_member's_sign": {"agree": 3, "disagree": 0}, "on_each_pair's_order": {"agree": 3, "disagree": 0}, "mean_difference": -0.153, "mean_absolute_difference_as_percent_of_the_mean_size": 1.1, "mean_absolute_difference_in_changes_between_members_as_percent_of_their_mean_size": 5.3}, "r²SCAN-D4 against ωB97M-V": {"on_each_member's_sign": {"agree": 3, "disagree": 0}, "on_each_pair's_order": {"agree": 3, "disagree": 0}, "mean_difference": -0.267, "mean_absolute_difference_as_percent_of_the_mean_size": 1.8, "mean_absolute_difference_in_changes_between_members_as_percent_of_their_mean_size": 5.7}, "B2GP-PLYP-D3(BJ) against ωB97M-V": {"on_each_member's_sign": {"agree": 3, "disagree": 0}, "on_each_pair's_order": {"agree": 3, "disagree": 0}, "mean_difference": -0.107, "mean_absolute_difference_as_percent_of_the_mean_size": 0.7, "mean_absolute_difference_in_changes_between_members_as_percent_of_their_mean_size": 1.3}, "CCSD(T) against ωB97M-V": {"on_each_member's_sign": {"agree": 3, "disagree": 0}, "on_each_pair's_order": {"agree": 3, "disagree": 0}, "mean_difference": 0.02, "mean_absolute_difference_as_percent_of_the_mean_size": 0.2, "mean_absolute_difference_in_changes_between_members_as_percent_of_their_mean_size": 3.1}}}, {"quantity": "the threshold at 0 K of dissociative attachment, with the electron on what remains, in eV", "methods_and_checks": ["A threshold is the least energy that an electron has to bring for the parts at rest, with no barrier or resonance calculated, and a negative one means that the step gives out energy. Single points in PySCF, in a triple-zeta basis with diffuse functions (quadruple zeta for CCSD(T)), on ωB97X-D3(BJ) structures, with a shared spin–orbit shift and, unless the value is vertical, zero-point energy. A member may never have been made. Each ion has the lowest form that any start reached. Other isomers weren't searched for, and may lie lower. Thresholds of attachment aren't checked against measurements."], "members": [{"member": "e⁻ + NH3 → NH2⁻ + H", "ωB97M-V": 3.87, "PBE0-D3(BJ)": 3.87, "r²SCAN-D4": 3.83, "B2GP-PLYP-D3(BJ)": 3.81, "CCSD(T)": 3.81}, {"member": "e⁻ + NH2Cl → NHCl⁻ + H", "ωB97M-V": 2.65, "PBE0-D3(BJ)": 2.65, "r²SCAN-D4": 2.59, "B2GP-PLYP-D3(BJ)": 2.6, "CCSD(T)": 2.62}, {"member": "e⁻ + NHCl2 → NCl2⁻ (as loosely held pieces) + H", "note": "NCl2⁻ has 1 stretched or broken N–Cl bond (4.59 Å). Without the long bond, its pieces are NCl (Hirshfeld charge -0.13) and Cl (Hirshfeld charge -0.87). So this value isn't comparable with an intact ion's.", "ωB97M-V": 1.28, "PBE0-D3(BJ)": 1.15, "r²SCAN-D4": 0.95, "B2GP-PLYP-D3(BJ)": 1.14, "CCSD(T)": 1.26}], "agreement": {"margin": 0.05, "all methods": {"on_each_member's_sign": {"agree": 3, "disagree": 0}, "on_each_pair's_order": {"agree": 3, "disagree": 0}}, "PBE0-D3(BJ) against ωB97M-V": {"on_each_member's_sign": {"agree": 3, "disagree": 0}, "on_each_pair's_order": {"agree": 3, "disagree": 0}, "mean_difference": -0.0433, "mean_absolute_difference_as_percent_of_the_mean_size": 1.7, "mean_absolute_difference_in_changes_between_members_as_percent_of_their_mean_size": 5.0}, "r²SCAN-D4 against ωB97M-V": {"on_each_member's_sign": {"agree": 3, "disagree": 0}, "on_each_pair's_order": {"agree": 3, "disagree": 0}, "mean_difference": -0.143, "mean_absolute_difference_as_percent_of_the_mean_size": 5.5, "mean_absolute_difference_in_changes_between_members_as_percent_of_their_mean_size": 11.2}, "B2GP-PLYP-D3(BJ) against ωB97M-V": {"on_each_member's_sign": {"agree": 3, "disagree": 0}, "on_each_pair's_order": {"agree": 3, "disagree": 0}, "mean_difference": -0.0833, "mean_absolute_difference_as_percent_of_the_mean_size": 3.2, "mean_absolute_difference_in_changes_between_members_as_percent_of_their_mean_size": 3.5}, "CCSD(T) against ωB97M-V": {"on_each_member's_sign": {"agree": 3, "disagree": 0}, "on_each_pair's_order": {"agree": 3, "disagree": 0}, "mean_difference": -0.0367, "mean_absolute_difference_as_percent_of_the_mean_size": 1.4, "mean_absolute_difference_in_changes_between_members_as_percent_of_their_mean_size": 1.5}}}]}